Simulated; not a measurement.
{"formula": "Li2CaPbBr6", "space_group": "R3", "property": "effective masses", "method": {"name": "r²SCAN+rVV10 without spin–orbit coupling or phonons, as the bare bands' conductivity masses, averaged over each edge's carriers at 300 K", "program": "The DFT code and BoltzTraP2 26.3.1", "known_error": "Without spin–orbit coupling, masses in compounds of Tl, Pb, Bi, Po or At can be far off, and in our tests on two lead chalcogenides were about four times the measured ones or more."}, "notes": ["A carrier's mass is the harmonic mean over directions.", "The distance to the next band is the least at one k-point, among the states within 0.1 eV of the edge.", "Spin–orbit coupling on its heavy atoms can change the masses markedly.", "Coordinates of k are in the reciprocal axes of the conventional cell.", "The remaining notes are on the crystal's structure and ground state.", "Without spin–orbit coupling, the gap in r²SCAN+rVV10 of a halide of Tl or Pb is typically about 10% too narrow.", "With spin–orbit coupling a gap in r²SCAN+rVV10 is usually too narrow, so it needn't be nearer the real one than the gap without."], "values": {"electron_mass_mₑ": 1.1, "electron_masses_by_direction_mₑ": {"in the ab plane": 1.0, "along c": 1.5}, "electron_density_of_states_mass_mₑ": 1.1, "effective_density_of_conduction_states_at_300_K_per_cm3": 2.8e+19, "conduction_bottom_at": "zone-boundary point k = (0, 0, 1.5)", "distance_to_the_next_conduction_band_eV": 0.59, "hole_mass_mₑ": 2.2, "hole_masses_by_direction_mₑ": {"in the ab plane": 1.8, "along c": 3.3}, "hole_density_of_states_mass_mₑ": 5.9, "effective_density_of_valence_states_at_300_K_per_cm3": 3.6e+20, "valence_top_at": "near k = (0.25, −0.07, 0.1)", "distance_to_the_next_valence_band_eV": 0.48}, "structure": {"cell": {"a": 7.13, "c": 19.148}, "sites": [["Li", "3a", 0, 0, 0], ["Li", "3a", 0, 0, 0.5016], ["Ca", "3a", 0, 0, 0.1959], ["Pb", "3a", 0, 0, 0.7002], ["Br", "9b", 0.0037, 0.3678, 0.2599], ["Br", "9b", 0.0067, 0.6158, 0.7615]], "relaxed_in": "r²SCAN+rVV10", "starting_structure": "a calculated one from the Alexandria database"}, "ground_state": {"method": "r²SCAN+rVV10", "program": "dft", "energy_above_hull_meV_per_atom": 25, "magnetic_order": "none"}, "run_times": {"this_property": ["r²SCAN+rVV10 single point with band energies, 2 runs (10 atoms, 50 k-points): 9 s (bands at 1 k-point) and 27 s (bands at 40 k-points) on 4 vCPUs (Intel Xeon).", "r²SCAN+rVV10 single point with band energies, 4 runs (10 atoms, 50 k-points): from 17 s (bands at 268 k-points) to 25 s (bands at 320 k-points) on 16 vCPUs (Intel Xeon), summing to 82 s.", "BoltzTraP2, band interpolation and Boltzmann transport (10 atoms, 3 bands, 549 irreducible k-points): 6 s on 4 vCPUs (AMD EPYC).", "Together these used 25 vCPU-minutes."]}}